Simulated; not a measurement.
{"material": "La₃S₄ on Si(001)", "family": "metallic compounds on silicon and germanium", "design": {"semiconductor": "Si", "face": "(001)", "contact": "La3S4"}, "name": "La₃S₄ on Si(001)", "semiconductor": "Si", "semiconductor_face": "(001)", "contact": "La3S4", "contact_structure": "relaxed from COD 1539565", "contact_space_group": "I-43d", "spin": "none, so any magnetic order is left out", "terminating_element": null, "segregated_element": null, "method": "Periodic cells of alternating semiconductor and contact, each with two interfaces and its own orientation of the contact, which takes the strain. The learned potential PET-MAD chose each cell's endings and arrangement. Our DFT code then relaxed all but the semiconductor's middle in r²SCAN (PAW, 480 eV). A barrier joins r²SCAN's Fermi level to the bulk's HSE06 band edges through the electrostatic potential in that middle, with spin–orbit coupling in the valence edge. It and the interface energy are means of the cell's two interfaces. The interface energy is against the bulk semiconductor and the strained contact, whose strain energy is the learned potential's, at the chemical potentials given, which are in the middle of any range that is left free, and against the pure element for any added atoms. That with no reservoir has each cell at the potentials that favour it least, of those that the two crystals allow. A relaxation has settled once its forces are under 0.12 eV/Å and the next step promises under 0.03 eV, or once they are under 0.35 eV/Å and two steps have gained under 0.03 eV.", "check_against_measurements": {"summary": "This method failed its comparison with measurements on such contacts. Against published barriers of 12 compound contacts on Si and Ge, half of them sputtered nitrides and most with one reading, it was 0.30 eV off (root mean square). The difference between two contacts was 0.36 eV off, which is worse than the 0.26 eV of predicting none, and had the right sign in only 7 of 18 pairs that differ by 0.2 eV or more. Three of the nitrides, including the worst miss, had an amorphous layer at the interface, which the calculation lacks, but it fails without them too. SiGe and interface energies are unchecked. So these values are this method's, and aren't known to be a real contact's.", "properties": {}}, "notes": ["every interface is clean and at 0 K; the search lets the outer 3 to 4 Å of each crystal mix, which for a reactive metal can take up most or all of the contact, as that may be only 11 Å thick", "the search is short and can miss the lowest arrangement, and the barriers have no image lowering or band bending", "the k-mesh is shifted to leave out the zone's centre, so states at a band's very edge aren't sampled; a negative barrier means that the Fermi level lies in the band, and its size is rough", "VASP supplied the band edges' small steps from the k-mesh to the true extrema, and the spin–orbit shift"], "electron_barrier_eV": 0.32, "hole_barrier_eV": 0.8, "hse06_band_gap_eV": 1.12, "interface_energy_J_per_m2": 0.91, "interface_energy_with_no_reservoir_J_per_m2": 1.27, "values_are": "means over the cells", "cells_without_a_result": 0, "barrier_standard_error_eV": 0.2, "barrier_standard_error_is": "from these cells' scatter", "chemical_potentials_against_the_elements_eV": {"Si": 0.0, "La": -2.89, "S": -2.16}, "cells": [{"contact_face": "(100)", "contact_strains_percent": [-1.8, -1.8], "area_angstrom2": 74.0, "formula": "La19S24Si95", "electron_barrier_eV": 0.13, "hole_barrier_eV": 0.99, "interface_energy_J_per_m2": 0.97, "k_mesh": [4, 4, 1], "largest_force_eV_per_angstrom": 0.07, "relaxation_settled": true, "thickest_mixed_layer_angstrom": 0.0, "contact_atoms": 43, "contact_atoms_over_3.6_angstrom_from_the_semiconductors": 31, "structure_from_the_learned_potential": {"lattice_angstrom": [[3.846, 7.693, 0.0], [-7.693, 3.846, 0.0], [-3.806, -0.14, 40.556]], "species": ["S", "S", "La", "S", "S", "La", "La", "S", "S", "La", "Si", "Si", "Si", "Si", "Si", "Si", "Si", "Si", "Si", "Si", "Si", "Si", "Si", "Si", "Si", "Si", "Si", "Si", "Si", "Si", "Si", "Si", "Si", "Si", "Si", "Si", "Si", "Si", "Si", "Si", "Si", "Si", "Si", "Si", "Si", "Si", "Si", "Si", "Si", "Si", "Si", "Si", "Si", "Si", "Si", "Si", "Si", "Si", "Si", "Si", "Si", "Si", "Si", "Si", "Si", "Si", "Si", "Si", "Si", "Si", "Si", "Si", "Si", "Si", "Si", "Si", "Si", "Si", "Si", "Si", "Si", "Si", "Si", "Si", "Si", "Si", "Si", "Si", "Si", "Si", "Si", "Si", "Si", "Si", "Si", "Si", "Si", "Si", "Si", "Si", "Si", "Si", "Si", "Si", "Si", "La", "S", "S", "La", "La", "La", "S", "S", "S", "S", "La", "La", "S", "S", "La", "S", "S", "La", "La", "S", "S", "La", "S", "S", "La", "La", "S", "S", "La", "S", "S", "La", "La"], "cartesian_positions_angstrom": [[-2.608, 4.641, -16.751], [-5.087, 7.132, -16.697], [-0.061, 3.937, -15.455], [0.676, 6.593, -16.34], [-0.615, 1.195, -16.252], [-4.36, 9.919, -15.382], [-3.211, 1.544, -15.095], [-5.493, 3.564, -14.786], [-2.089, 7.989, -14.785], [-3.911, 5.907, -14.156], [-1.949, 3.784, -13.126], [1.924, 4.572, -12.946], [1.916, 7.121, -12.914], [-5.748, 3.136, -12.641], [-1.916, 8.418, -12.636], [-0.044, 3.925, -11.713], [-3.728, 3.774, -11.573], [3.79, 7.621, -11.564], [0.061, 7.687, -11.551], [-3.923, 7.816, -11.526], [0.033, 1.963, -10.338], [-3.871, 5.775, -10.279], [-0.076, 5.757, -10.217], [-3.761, 1.902, -10.148], [-3.845, 9.653, -10.072], [-5.784, 5.774, -8.904], [-1.97, 5.781, -8.858], [-1.831, 1.933, -8.851], [1.862, 5.776, -8.829], [-1.874, 9.608, -8.801], [-5.784, 7.683, -7.498], [-5.756, 3.866, -7.493], [-1.923, 3.856, -7.492], [1.935, 7.703, -7.481], [-1.924, 7.682, -7.464], [0.009, 7.695, -6.118], [-3.84, 3.849, -6.124], [-3.859, 7.692, -6.125], [-7.681, 3.845, -6.125], [-0.004, 3.847, -6.124], [0.0, 9.616, -4.76], [-3.846, 5.77, -4.76], [-3.846, 9.616, -4.76], [0.0, 1.923, -4.76], [0.0, 5.77, -4.76], [1.923, 5.77, -3.4], [-1.923, 1.923, -3.4], [-1.923, 5.77, -3.4], [-1.923, 9.616, -3.4], [-5.77, 5.77, -3.4], [1.923, 7.693, -2.04], [-1.923, 3.846, -2.04], [-1.923, 7.693, -2.04], [-5.77, 3.846, -2.04], [-5.77, 7.693, -2.04], [-3.846, 7.693, -0.68], [-7.693, 3.846, -0.68], [0.0, 3.846, -0.68], [0.0, 7.693, -0.68], [-3.846, 3.846, -0.68], [-3.846, 9.616, 0.68], [0.0, 1.923, 0.68], [0.0, 5.77, 0.68], [0.0, 9.616, 0.68], [-3.846, 5.77, 0.68], [-1.923, 5.77, 2.04], [-1.923, 9.616, 2.04], [-5.77, 5.77, 2.04], [1.923, 5.77, 2.04], [-1.923, 1.923, 2.04], [-1.923, 7.693, 3.4], [-5.77, 3.846, 3.4], [-5.77, 7.693, 3.4], [1.923, 7.693, 3.4], [-1.923, 3.846, 3.4], [0.0, 3.846, 4.76], [0.0, 7.693, 4.76], [-3.846, 3.846, 4.76], [-3.846, 7.693, 4.76], [-3.846, 11.539, 4.76], [-0.017, 5.77, 6.107], [-0.016, 9.624, 6.131], [-3.847, 5.77, 6.126], [-3.827, 9.609, 6.125], [0.005, 1.918, 6.119], [1.914, 5.72, 7.433], [-1.925, 1.985, 7.461], [-5.769, 5.678, 7.491], [-1.923, 5.817, 7.491], [-1.925, 9.627, 7.538], [1.952, 7.691, 8.704], [-5.804, 7.609, 8.786], [-1.946, 3.923, 8.849], [-1.928, 7.715, 8.916], [-5.74, 3.808, 8.973], [0.112, 7.774, 10.157], [-0.021, 3.783, 10.185], [-0.082, 0.058, 10.198], [-3.93, 7.569, 10.21], [-3.778, 3.89, 10.346], [0.709, 5.762, 11.261], [-4.574, 9.591, 11.272], [-0.587, 1.928, 11.55], [-3.138, 1.923, 11.58], [-3.928, 5.787, 11.762], [-1.812, 7.753, 12.791], [0.28, 5.935, 13.412], [-4.143, 9.338, 13.419], [1.529, 3.213, 13.732], [2.212, 8.197, 14.012], [-3.771, 3.903, 14.094], [-6.515, 4.459, 14.881], [-1.112, 3.167, 14.969], [-0.573, 8.926, 15.339], [-3.071, 6.455, 15.377], [-3.271, 9.559, 16.232], [-0.431, 5.728, 16.263], [1.912, 4.043, 16.8], [2.076, 7.381, 16.912], [0.082, 1.892, 17.454], [-5.482, 3.889, 18.002], [-2.06, 3.726, 18.049], [0.05, 9.177, 18.349], [-3.749, 6.145, 18.323], [-0.738, 6.46, 19.086], [-2.963, 8.867, 19.084], [1.999, 5.734, 19.592], [1.276, 2.998, 20.082], [-1.131, 0.77, 20.125], [-1.445, 3.782, 20.854], [-6.102, 3.832, 20.841], [-3.857, 2.098, 21.184], [-3.695, 5.522, 21.131], [-1.855, 7.658, 21.732], [0.353, 5.801, 22.28], [-4.004, 9.485, 22.381], [-5.68, 7.137, 22.918], [2.023, 8.144, 22.96]]}, "structure_relaxed_in_r2scan": {"lattice_angstrom": [[3.846, 7.693, 0.0], [-7.693, 3.846, 0.0], [-3.795, -0.127, 40.521]], "species": ["S", "S", "La", "S", "S", "La", "La", "S", "S", "La", "Si", "Si", "Si", "Si", "Si", "Si", "Si", "Si", "Si", "Si", "Si", "Si", "Si", "Si", "Si", "Si", "Si", "Si", "Si", "Si", "Si", "Si", "Si", "Si", "Si", "Si", "Si", "Si", "Si", "Si", "Si", "Si", "Si", "Si", "Si", "Si", "Si", "Si", "Si", "Si", "Si", "Si", "Si", "Si", "Si", "Si", "Si", "Si", "Si", "Si", "Si", "Si", "Si", "Si", "Si", "Si", "Si", "Si", "Si", "Si", "Si", "Si", "Si", "Si", "Si", "Si", "Si", "Si", "Si", "Si", "Si", "Si", "Si", "Si", "Si", "Si", "Si", "Si", "Si", "Si", "Si", "Si", "Si", "Si", "Si", "Si", "Si", "Si", "Si", "Si", "Si", "Si", "Si", "Si", "Si", "La", "S", "S", "La", "La", "La", "S", "S", "S", "S", "La", "La", "S", "S", "La", "S", "S", "La", "La", "S", "S", "La", "S", "S", "La", "La", "S", "S", "La", "S", "S", "La", "La"], "cartesian_positions_angstrom": [[-2.627, 4.61, -16.696], [-5.09, 7.14, -16.653], [-0.053, 3.933, -15.436], [0.663, 6.603, -16.331], [-0.619, 1.195, -16.258], [-4.381, 9.908, -15.403], [-3.209, 1.566, -15.124], [-5.517, 3.582, -14.779], [-2.111, 7.983, -14.789], [-3.915, 5.894, -14.15], [-1.929, 3.729, -13.08], [1.911, 4.596, -12.939], [1.93, 7.108, -12.904], [-5.73, 3.118, -12.628], [-1.878, 8.42, -12.621], [-0.031, 3.923, -11.692], [-3.707, 3.777, -11.564], [3.802, 7.626, -11.569], [0.075, 7.68, -11.556], [-3.925, 7.814, -11.54], [0.042, 1.961, -10.324], [-3.864, 5.78, -10.262], [-0.076, 5.757, -10.203], [-3.769, 1.89, -10.15], [-3.836, 9.651, -10.081], [-5.777, 5.772, -8.893], [-1.968, 5.782, -8.845], [-1.833, 1.93, -8.854], [1.868, 5.772, -8.833], [-1.873, 9.604, -8.802], [-5.781, 7.683, -7.499], [-5.756, 3.863, -7.491], [-1.926, 3.851, -7.491], [1.935, 7.7, -7.483], [-1.928, 7.682, -7.458], [0.009, 7.694, -6.119], [-3.841, 3.847, -6.122], [-3.862, 7.694, -6.12], [-7.682, 3.844, -6.125], [-0.003, 3.848, -6.125], [0.0, 9.616, -4.76], [-3.846, 5.77, -4.76], [-3.846, 9.616, -4.76], [0.0, 1.923, -4.76], [0.0, 5.77, -4.76], [1.923, 5.77, -3.4], [-1.923, 1.923, -3.4], [-1.923, 5.77, -3.4], [-1.923, 9.616, -3.4], [-5.77, 5.77, -3.4], [1.923, 7.693, -2.04], [-1.923, 3.846, -2.04], [-1.923, 7.693, -2.04], [-5.77, 3.846, -2.04], [-5.77, 7.693, -2.04], [-3.846, 7.693, -0.68], [-7.693, 3.846, -0.68], [0.0, 3.846, -0.68], [0.0, 7.693, -0.68], [-3.846, 3.846, -0.68], [-3.846, 9.616, 0.68], [0.0, 1.923, 0.68], [0.0, 5.77, 0.68], [0.0, 9.616, 0.68], [-3.846, 5.77, 0.68], [-1.923, 5.77, 2.04], [-1.923, 9.616, 2.04], [-5.77, 5.77, 2.04], [1.923, 5.77, 2.04], [-1.923, 1.923, 2.04], [-1.923, 7.693, 3.4], [-5.77, 3.846, 3.4], [-5.77, 7.693, 3.4], [1.923, 7.693, 3.4], [-1.923, 3.846, 3.4], [0.0, 3.846, 4.76], [0.0, 7.693, 4.76], [-3.846, 3.846, 4.76], [-3.846, 7.693, 4.76], [-3.846, 11.539, 4.76], [-0.012, 5.772, 6.107], [-0.012, 9.62, 6.132], [-3.847, 5.773, 6.127], [-3.831, 9.61, 6.128], [0.005, 1.919, 6.121], [1.912, 5.722, 7.443], [-1.924, 1.979, 7.469], [-5.766, 5.679, 7.493], [-1.918, 5.816, 7.485], [-1.923, 9.623, 7.53], [1.954, 7.686, 8.72], [-5.807, 7.616, 8.789], [-1.94, 3.921, 8.841], [-1.92, 7.712, 8.902], [-5.737, 3.802, 8.962], [0.115, 7.775, 10.178], [-0.018, 3.771, 10.195], [-0.072, 0.047, 10.209], [-3.923, 7.555, 10.204], [-3.775, 3.88, 10.33], [0.719, 5.727, 11.258], [-4.583, 9.579, 11.269], [-0.593, 1.917, 11.544], [-3.107, 1.936, 11.578], [-3.975, 5.775, 11.718], [-1.814, 7.761, 12.792], [0.278, 5.957, 13.425], [-4.124, 9.365, 13.422], [1.555, 3.208, 13.766], [2.205, 8.226, 14.045], [-3.773, 3.898, 14.076], [-6.51, 4.465, 14.898], [-1.102, 3.184, 14.974], [-0.562, 8.935, 15.301], [-3.095, 6.473, 15.33], [-3.267, 9.562, 16.228], [-0.443, 5.731, 16.259], [1.92, 4.041, 16.811], [2.066, 7.391, 16.91], [0.079, 1.899, 17.471], [-5.5, 3.893, 18.015], [-2.047, 3.733, 18.062], [0.002, 9.194, 18.275], [-3.726, 6.135, 18.275], [-0.735, 6.48, 19.063], [-2.982, 8.861, 19.08], [1.993, 5.745, 19.583], [1.272, 3.01, 20.08], [-1.107, 0.763, 20.112], [-1.456, 3.734, 20.898], [-6.089, 3.85, 20.881], [-3.852, 2.078, 21.145], [-3.693, 5.53, 21.109], [-1.851, 7.658, 21.694], [0.349, 5.795, 22.256], [-3.992, 9.497, 22.357], [-5.677, 7.135, 22.899], [2.03, 8.156, 22.943]]}}, {"contact_face": "(211)", "contact_strains_percent": [1.4, -6.8], "area_angstrom2": 88.8, "formula": "La18S26Si108", "electron_barrier_eV": 0.52, "hole_barrier_eV": 0.6, "interface_energy_J_per_m2": 0.86, "k_mesh": [4, 2, 1], "largest_force_eV_per_angstrom": 0.038, "relaxation_settled": true, "thickest_mixed_layer_angstrom": 0.0, "contact_atoms": 44, "contact_atoms_over_3.6_angstrom_from_the_semiconductors": 32, "structure_from_the_learned_potential": {"lattice_angstrom": [[7.693, 0.0, 0.0], [0.0, 11.539, 0.0], [1.252, -0.463, 37.812]], "species": ["La", "La", "S", "S", "S", "S", "S", "La", "La", "S", "S", "S", "La", "Si", "Si", "Si", "Si", "Si", "Si", "Si", "Si", "Si", "Si", "Si", "Si", "Si", "Si", "Si", "Si", "Si", "Si", "Si", "Si", "Si", "Si", "Si", "Si", "Si", "Si", "Si", "Si", "Si", "Si", "Si", "Si", "Si", "Si", "Si", "Si", "Si", "Si", "Si", "Si", "Si", "Si", "Si", "Si", "Si", "Si", "Si", "Si", "Si", "Si", "Si", "Si", "Si", "Si", "Si", "Si", "Si", "Si", "Si", "Si", "Si", "Si", "Si", "Si", "Si", "Si", "Si", "Si", "Si", "Si", "Si", "Si", "Si", "Si", "Si", "Si", "Si", "Si", "Si", "Si", "Si", "Si", "Si", "Si", "Si", "Si", "Si", "Si", "Si", "Si", "Si", "Si", "Si", "Si", "Si", "Si", "Si", "Si", "Si", "Si", "Si", "Si", "Si", "Si", "Si", "Si", "Si", "Si", "S", "La", "S", "La", "La", "S", "S", "S", "S", "S", "S", "La", "La", "S", "S", "La", "La", "La", "La", "S", "S", "S", "S", "S", "S", "La", "La", "S", "S", "La", "La"], "cartesian_positions_angstrom": [[3.842, 0.924, -16.419], [0.11, 3.694, -16.377], [2.395, 5.028, -15.598], [6.219, 10.882, -15.539], [5.078, 3.149, -15.279], [1.094, 1.302, -15.188], [3.382, 8.067, -14.837], [1.465, 10.125, -14.111], [4.716, 5.786, -13.816], [7.509, 7.809, -13.502], [3.946, 11.461, -13.354], [7.318, 4.15, -13.282], [6.392, 1.48, -13.37], [3.251, 3.901, -11.666], [3.22, 7.632, -11.562], [0.761, 7.69, -11.536], [0.663, 11.511, -11.468], [0.8, 3.918, -11.47], [3.093, 11.548, -11.364], [3.714, 2.018, -10.263], [3.73, 9.553, -10.237], [0.141, 9.583, -10.211], [0.13, 1.95, -10.237], [0.134, 5.805, -10.216], [3.702, 5.742, -10.202], [5.774, 9.601, -8.999], [5.761, 1.941, -9.001], [5.76, 5.771, -8.994], [1.94, 9.597, -8.717], [1.936, 1.951, -8.73], [1.911, 5.792, -8.7], [5.77, 11.539, -7.597], [5.775, 3.855, -7.577], [5.779, 7.689, -7.575], [1.924, 11.544, -7.422], [1.915, 3.86, -7.391], [1.935, 7.699, -7.372], [3.88, 0.004, -6.136], [3.881, 3.847, -6.127], [3.895, 7.691, -6.116], [-0.034, 0.003, -6.137], [-0.039, 3.845, -6.118], [-0.032, 7.693, -6.117], [3.846, 1.923, -4.76], [3.846, 5.77, -4.76], [3.846, 9.616, -4.76], [0.0, 1.923, -4.76], [0.0, 5.77, -4.76], [0.0, 9.616, -4.76], [5.77, 9.616, -3.4], [5.77, 1.923, -3.4], [5.77, 5.77, -3.4], [1.923, 9.616, -3.4], [1.923, 1.923, -3.4], [1.923, 5.77, -3.4], [5.77, 11.539, -2.04], [5.77, 3.846, -2.04], [5.77, 7.693, -2.04], [1.923, 11.539, -2.04], [1.923, 3.846, -2.04], [1.923, 7.693, -2.04], [0.0, 7.693, -0.68], [0.0, 0.0, -0.68], [0.0, 3.846, -0.68], [3.846, 7.693, -0.68], [3.846, 0.0, -0.68], [3.846, 3.846, -0.68], [0.0, 9.616, 0.68], [0.0, 1.923, 0.68], [0.0, 5.77, 0.68], [3.846, 9.616, 0.68], [3.846, 1.923, 0.68], [3.846, 5.77, 0.68], [1.923, 5.77, 2.04], [1.923, 9.616, 2.04], [1.923, 1.923, 2.04], [5.77, 5.77, 2.04], [5.77, 9.616, 2.04], [5.77, 1.923, 2.04], [1.923, 7.693, 3.4], [1.923, 11.539, 3.4], [1.923, 3.846, 3.4], [5.77, 7.693, 3.4], [5.77, 11.539, 3.4], [5.77, 3.846, 3.4], [3.846, 3.846, 4.76], [3.846, 7.693, 4.76], [3.846, 0.0, 4.76], [0.0, 3.846, 4.76], [0.0, 7.693, 4.76], [0.0, 0.0, 4.76], [3.878, 5.771, 6.127], [3.88, 9.609, 6.134], [3.882, 1.927, 6.119], [7.654, 5.773, 6.123], [7.656, 9.608, 6.126], [7.656, 1.928, 6.114], [1.919, 1.931, 7.378], [1.916, 5.767, 7.396], [1.916, 9.604, 7.406], [5.774, 1.928, 7.568], [5.77, 5.755, 7.584], [5.775, 9.606, 7.59], [1.907, 0.01, 8.686], [1.928, 3.844, 8.709], [1.893, 7.676, 8.74], [5.783, 11.548, 8.976], [5.801, 3.839, 9.002], [5.773, 7.67, 9.007], [3.717, 0.032, 10.156], [3.726, 3.823, 10.199], [0.135, 0.071, 10.212], [3.706, 7.689, 10.238], [0.165, 3.87, 10.258], [0.114, 7.569, 10.289], [0.782, 9.617, 11.313], [3.069, 5.716, 11.469], [3.17, 9.678, 11.477], [3.234, 1.921, 11.504], [0.73, 1.944, 11.575], [0.588, 5.705, 11.752], [4.407, 5.609, 13.236], [5.326, 8.36, 13.233], [0.119, 9.749, 13.367], [6.656, 3.541, 13.751], [2.431, 0.279, 13.911], [4.723, 10.477, 15.114], [7.418, 1.148, 15.241], [3.564, 2.541, 15.239], [0.965, 4.642, 15.258], [5.798, 7.478, 15.868], [1.964, 7.732, 15.851], [3.642, 5.384, 16.065], [7.568, 9.806, 16.23], [5.974, 3.937, 17.108], [2.155, 11.312, 17.138], [1.245, 2.532, 17.185], [5.104, 1.172, 17.1], [3.768, 8.992, 17.553], [7.715, 6.199, 17.51], [6.079, 10.449, 18.666], [2.202, 4.788, 18.747], [4.818, 6.73, 18.995], [1.0, 8.408, 19.06], [3.445, 1.802, 19.48], [7.254, 1.885, 19.469], [5.268, 4.056, 19.98], [1.294, 11.172, 19.985], [3.558, 9.636, 20.782], [7.466, 5.698, 21.27], [6.286, 8.307, 20.847], [2.569, 6.852, 21.014]]}, "structure_relaxed_in_r2scan": {"lattice_angstrom": [[7.693, 0.0, 0.0], [0.0, 11.539, 0.0], [1.205, -0.445, 37.763]], "species": ["La", "La", "S", "S", "S", "S", "S", "La", "La", "S", "S", "S", "La", "Si", "Si", "Si", "Si", "Si", "Si", "Si", "Si", "Si", "Si", "Si", "Si", "Si", "Si", "Si", "Si", "Si", "Si", "Si", "Si", "Si", "Si", "Si", "Si", "Si", "Si", "Si", "Si", "Si", "Si", "Si", "Si", "Si", "Si", "Si", "Si", "Si", "Si", "Si", "Si", "Si", "Si", "Si", "Si", "Si", "Si", "Si", "Si", "Si", "Si", "Si", "Si", "Si", "Si", "Si", "Si", "Si", "Si", "Si", "Si", "Si", "Si", "Si", "Si", "Si", "Si", "Si", "Si", "Si", "Si", "Si", "Si", "Si", "Si", "Si", "Si", "Si", "Si", "Si", "Si", "Si", "Si", "Si", "Si", "Si", "Si", "Si", "Si", "Si", "Si", "Si", "Si", "Si", "Si", "Si", "Si", "Si", "Si", "Si", "Si", "Si", "Si", "Si", "Si", "Si", "Si", "Si", "Si", "S", "La", "S", "La", "La", "S", "S", "S", "S", "S", "S", "La", "La", "S", "S", "La", "La", "La", "La", "S", "S", "S", "S", "S", "S", "La", "La", "S", "S", "La", "La"], "cartesian_positions_angstrom": [[3.838, 0.901, -16.324], [0.131, 3.666, -16.3], [2.415, 5.03, -15.548], [6.216, 10.874, -15.521], [5.094, 3.139, -15.244], [1.1, 1.255, -15.139], [3.406, 8.038, -14.889], [1.505, 10.066, -14.021], [4.77, 5.807, -13.78], [7.506, 7.787, -13.51], [3.966, 11.446, -13.349], [7.338, 4.13, -13.286], [6.41, 1.468, -13.285], [3.257, 3.906, -11.678], [3.242, 7.645, -11.595], [0.783, 7.667, -11.528], [0.68, 11.507, -11.445], [0.823, 3.919, -11.461], [3.121, 11.552, -11.336], [3.716, 2.046, -10.258], [3.733, 9.535, -10.236], [0.147, 9.567, -10.212], [0.14, 1.948, -10.232], [0.134, 5.795, -10.201], [3.685, 5.759, -10.202], [5.774, 9.6, -8.999], [5.762, 1.942, -9.0], [5.75, 5.778, -8.996], [1.947, 9.591, -8.717], [1.94, 1.948, -8.725], [1.924, 5.789, -8.689], [5.765, 11.537, -7.603], [5.768, 3.86, -7.583], [5.778, 7.693, -7.577], [1.915, 11.539, -7.425], [1.904, 3.857, -7.388], [1.934, 7.699, -7.37], [3.876, 0.003, -6.139], [3.877, 3.846, -6.128], [3.897, 7.692, -6.115], [-0.042, 0.003, -6.137], [-0.05, 3.844, -6.116], [-0.035, 7.694, -6.119], [3.846, 1.923, -4.76], [3.846, 5.77, -4.76], [3.846, 9.616, -4.76], [0.0, 1.923, -4.76], [0.0, 5.77, -4.76], [0.0, 9.616, -4.76], [5.77, 9.616, -3.4], [5.77, 1.923, -3.4], [5.77, 5.77, -3.4], [1.923, 9.616, -3.4], [1.923, 1.923, -3.4], [1.923, 5.77, -3.4], [5.77, 11.539, -2.04], [5.77, 3.846, -2.04], [5.77, 7.693, -2.04], [1.923, 11.539, -2.04], [1.923, 3.846, -2.04], [1.923, 7.693, -2.04], [0.0, 7.693, -0.68], [0.0, 0.0, -0.68], [0.0, 3.846, -0.68], [3.846, 7.693, -0.68], [3.846, 0.0, -0.68], [3.846, 3.846, -0.68], [0.0, 9.616, 0.68], [0.0, 1.923, 0.68], [0.0, 5.77, 0.68], [3.846, 9.616, 0.68], [3.846, 1.923, 0.68], [3.846, 5.77, 0.68], [1.923, 5.77, 2.04], [1.923, 9.616, 2.04], [1.923, 1.923, 2.04], [5.77, 5.77, 2.04], [5.77, 9.616, 2.04], [5.77, 1.923, 2.04], [1.923, 7.693, 3.4], [1.923, 11.539, 3.4], [1.923, 3.846, 3.4], [5.77, 7.693, 3.4], [5.77, 11.539, 3.4], [5.77, 3.846, 3.4], [3.846, 3.846, 4.76], [3.846, 7.693, 4.76], [3.846, 0.0, 4.76], [0.0, 3.846, 4.76], [0.0, 7.693, 4.76], [0.0, 0.0, 4.76], [3.889, 5.77, 6.128], [3.888, 9.608, 6.137], [3.888, 1.929, 6.122], [7.656, 5.774, 6.124], [7.66, 9.609, 6.128], [7.652, 1.926, 6.116], [1.919, 1.932, 7.377], [1.925, 5.765, 7.397], [1.922, 9.612, 7.412], [5.776, 1.932, 7.579], [5.776, 5.753, 7.589], [5.782, 9.612, 7.596], [1.921, 0.018, 8.691], [1.922, 3.841, 8.709], [1.905, 7.678, 8.736], [5.779, 11.552, 8.977], [5.81, 3.842, 9.016], [5.782, 7.672, 9.004], [3.719, 0.056, 10.178], [3.725, 3.817, 10.193], [0.135, 0.08, 10.204], [3.713, 7.7, 10.238], [0.182, 3.866, 10.271], [0.131, 7.56, 10.284], [0.776, 9.623, 11.295], [3.078, 5.716, 11.452], [3.17, 9.689, 11.481], [3.262, 1.945, 11.547], [0.745, 1.928, 11.585], [0.613, 5.72, 11.759], [4.43, 5.594, 13.228], [5.297, 8.373, 13.196], [0.098, 9.773, 13.359], [6.702, 3.53, 13.684], [2.393, 0.286, 13.883], [4.728, 10.485, 15.128], [7.403, 1.149, 15.263], [3.534, 2.558, 15.255], [0.96, 4.641, 15.282], [5.794, 7.483, 15.846], [1.957, 7.729, 15.836], [3.652, 5.372, 16.037], [7.566, 9.817, 16.188], [5.976, 3.922, 17.136], [2.159, 11.319, 17.127], [1.24, 2.533, 17.192], [5.089, 1.173, 17.076], [3.755, 8.996, 17.537], [7.703, 6.192, 17.488], [6.074, 10.448, 18.658], [2.194, 4.791, 18.749], [4.803, 6.718, 18.954], [0.993, 8.425, 19.011], [3.401, 1.792, 19.488], [7.229, 1.889, 19.479], [5.229, 4.058, 19.988], [1.266, 11.161, 19.976], [3.532, 9.63, 20.754], [7.453, 5.7, 21.184], [6.26, 8.306, 20.802], [2.539, 6.865, 20.988]]}}], "notes_on_the_results": {"notes": ["the search could add or remove atoms at the chemical potentials given, as if from a reservoir, and the interface energy includes what that gained; had the two crystals been their only source, with pure elements left over, the same cells would give 1.27 J/m², or less if those elements reacted in turn"]}, "run_times": ["structure search with the learned potential PET-MAD, 2 runs (138 to 152 atoms): 656 to 658 s each on 16 vCPUs (AMD EPYC).", "r²SCAN relaxation in our DFT code, 2 runs (138 to 152 atoms): 83 to 184 s each on 16 vCPUs (Intel Xeon).", "r²SCAN single point in our DFT code (138 atoms): 521 s on 16 vCPUs (Intel Xeon).", "r²SCAN single point in our DFT code (152 atoms): 65 s on 16 vCPUs (AMD EPYC)."]}